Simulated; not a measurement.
{"material": "amorphous SiO₂/largely crystalline HfO₂ with an oxide layer of 75% Zr and 25% La", "family": "dipole layers between amorphous silica and largely crystalline hafnia", "design": {"dopant": "La", "codopant": "Zr", "share": 75}, "added_cations_1e14_per_cm2": {"La": 1.81, "Zr": 5.44}, "method": "Learned potentials made this structure. NEP89 quenched the two films, and PET-MAD relaxed them, and then, with every mass set to 25 u, melted the middle of the stack at 5000 K, held it at 3200 K for 4.5 ps, cooled it to 1400 K in 9 ps and then to 100 K, and relaxed it. r²SCAN at 500 eV (PAW, Γ point, dipole correction) then relaxed it for up to 12 steps, towards 0.12 eV/Å. Atoms tagged 0 stayed where the potentials put them, and those tagged 2 moved as one body. The undoped stacks' and crystalline oxides' values were calculated beforehand in the DFT code, with the same PAW files. A threshold shift is the vacuum step of a blank, which is the same stack with a layer of HfO₂, less this stack's.", "check_against_measurements": "This method missed its check: for six elements, differences between mean shifts were 0.32 V off, where 0.25 was allowed and predicting no change gives 0.44. That supports a large change's direction, and not its size. The other quantities are unchecked. No measured shift was compared for Zr.", "limits": "There is no silicon channel, gate metal or fixed charge, and the layer was put at the interface by hand. The potentials have no explicit long-range electrostatics. PET-MAD's energies favour large dipoles more than r²SCAN's do, so it probably exaggerates differences between layers. The slab's free faces can set its gap. The melt's height is fixed by an assumed volume for each oxide, which the added thickness mostly repeats.", "note": "This is one small glass. Its step scatters from glass to glass by 0.6 to 1.2 V, depending on the layer, so only the mean of many is a prediction. A state's shares are as the DFT code divides it among the atoms, and another division would give other shares.", "zero_of_the_shifts": "The blank only adds HfO₂ to HfO₂, which should shift nothing, yet its vacuum step lies 0.26 ± 0.05 V from that of the stack with no layer, for an unknown cause. So the zero of these shifts is unsure by about that much, and those from the blank were mostly more negative than the measured ones. This layer's mean shift is negative from the blank and positive from the stack with no layer, so the calculation doesn't show which way it moves a threshold.", "threshold_shift_of_all_cells_V": {"mean": -0.254, "standard_error": 0.067, "cells": 128, "mean_from_the_stack_with_no_layer": 0.01}, "r2SCAN": {"vacuum_step_hafnia_less_silica_eV": -0.478, "slab_gap_eV": 4.223, "highest_filled_state_shares": {"O": 0.95, "Si": 0.0, "Hf": 0.05, "Zr": 0.0, "La": 0.0}, "lowest_empty_state_shares": {"O": 0.4, "Si": 0.01, "Hf": 0.17, "Zr": 0.38, "La": 0.03}, "threshold_shift_V": -1.071, "largest_force_left_eV_per_angstrom": 0.109, "dopants": {"La": {"effective_coordination_number": 5.41, "oxygen_bond_angstrom": 2.447, "share_of_its_oxygens_on_Si": 0.23, "share_of_its_oxygens_on_Hf": 0.77}, "Zr": {"effective_coordination_number": 4.63, "oxygen_bond_angstrom": 2.041, "share_of_its_oxygens_on_Si": 0.35, "share_of_its_oxygens_on_Hf": 0.58}}, "Si_O_Si_bridges": 42, "oxygens_on_one_Si": 12, "O_O_bonds": 0}, "structure_from_the_learned_potentials": {"cell_angstrom": [10.5, 10.5, 29.0], "elements": "O O Si O O O O O O O Si O O O Si Si O O Si Si O O Si Si O O Si O Si Si O Si Si Si Si Si O Si Si O Si O Si O O O O O Si O O O O O O Si O O O O O O O Si O O Si O O O O O Hf O O Hf O O O O O Hf Hf Hf O Hf O O O O Hf O O O Hf O O Hf Hf O O O O O O O Hf O O O Hf Hf Hf O O O O O O O O Hf O O O Hf Hf Hf O Hf O Hf O O Hf O O O O Hf Hf Hf O O O O O O O O Zr Zr Zr O Zr O O O Zr La Zr O O O O O La", "tags": "01011101001011010000100101111100011100000000010100001111011111011111100021121221221111222221221111221121121221112112212122112112122221121122122111111111111111111111111", "positions_angstrom": [[8.918, 8.432, 8.187], [3.956, 9.51, 12.348], [9.775, 1.052, 6.953], [8.037, 10.302, 9.844], [9.953, 8.623, 10.486], [3.391, 1.346, 11.436], [4.837, 8.443, 7.785], [9.037, 2.724, 15.53], [6.283, 1.078, 8.401], [0.777, 1.049, 6.366], [6.909, 7.894, 12.149], [5.702, 6.305, 5.357], [0.657, 0.429, 10.911], [4.921, 6.524, 9.734], [7.134, 6.383, 6.229], [2.556, 9.091, 13.072], [3.78, 4.45, 5.102], [2.109, 9.531, 5.241], [1.842, 8.138, 6.083], [5.511, 2.351, 7.755], [6.912, 9.222, 13.033], [2.535, 3.349, 7.056], [4.111, 5.93, 5.752], [8.59, 3.391, 10.223], [6.579, 3.515, 7.532], [1.509, 8.675, 11.914], [0.375, 1.501, 9.775], [3.337, 5.786, 11.604], [0.165, 9.519, 11.61], [8.56, 8.779, 9.726], [4.159, 5.885, 7.376], [8.142, 3.76, 7.255], [2.794, 3.078, 8.625], [3.344, 0.402, 16.654], [2.13, 4.906, 10.986], [7.27, 5.032, 12.584], [8.94, 2.442, 6.654], [2.239, 0.499, 5.939], [9.228, 8.556, 6.596], [8.087, 7.658, 5.827], [5.133, 6.892, 8.22], [8.111, 5.044, 6.23], [3.501, 2.99, 5.791], [4.367, 2.756, 8.824], [4.866, 2.257, 6.281], [9.782, 9.872, 12.879], [2.849, 6.98, 5.434], [5.923, 4.935, 11.666], [3.508, 9.333, 8.114], [3.264, 0.193, 7.22], [6.653, 6.576, 7.771], [2.259, 8.384, 7.652], [7.452, 7.943, 10.594], [10.072, 2.751, 10.526], [1.983, 3.634, 12.016], [4.115, 10.481, 11.037], [0.204, 7.961, 6.139], [2.472, 4.424, 9.486], [7.427, 2.294, 10.386], [5.367, 7.39, 12.11], [5.694, 0.284, 10.852], [5.265, 2.646, 19.643], [8.663, 4.085, 8.766], [6.845, 0.848, 9.899], [3.552, 9.762, 9.674], [8.494, 4.376, 11.572], [4.866, 6.124, 11.278], [1.77, 1.961, 9.147], [7.303, 4.197, 13.92], [9.102, 10.183, 6.344], [2.8, 1.732, 5.008], [9.939, 0.973, 8.573], [10.395, 7.95, 23.565], [3.124, 10.195, 18.145], [10.44, 4.952, 18.336], [6.894, 2.702, 23.567], [9.023, 5.815, 16.466], [1.647, 3.995, 23.939], [3.394, 1.226, 22.178], [3.442, 2.738, 14.48], [10.393, 9.201, 21.981], [3.394, 2.7, 23.565], [10.151, 4.091, 16.412], [8.303, 7.732, 15.804], [10.147, 10.391, 18.305], [6.836, 9.223, 19.71], [8.645, 1.556, 23.992], [3.394, 6.477, 22.18], [6.896, 6.476, 22.179], [8.643, 9.245, 23.939], [8.645, 5.364, 22.466], [5.129, 5.075, 20.384], [10.395, 6.479, 22.176], [1.643, 1.554, 23.99], [10.152, 9.062, 19.903], [5.227, 8.163, 19.052], [2.7, 7.469, 19.664], [10.468, 3.647, 19.899], [3.395, 7.95, 23.566], [5.144, 1.554, 23.991], [1.55, 10.182, 20.189], [10.336, 8.138, 15.359], [10.394, 1.228, 22.179], [4.341, 10.132, 15.697], [0.096, 5.272, 14.225], [5.145, 6.804, 23.991], [3.595, 9.188, 19.845], [6.894, 9.2, 21.983], [10.394, 3.951, 21.985], [7.414, 2.845, 17.729], [6.846, 3.875, 19.757], [8.5, 1.292, 18.552], [6.896, 7.949, 23.566], [0.113, 7.494, 18.71], [8.465, 7.894, 20.069], [5.14, 3.995, 23.94], [8.641, 3.996, 23.941], [1.587, 5.023, 20.335], [6.895, 1.227, 22.179], [8.623, 2.616, 20.049], [8.647, 6.804, 23.992], [5.144, 0.114, 22.466], [8.632, 10.45, 20.332], [2.604, 7.836, 14.083], [3.394, 3.95, 21.981], [3.478, 3.633, 16.244], [8.778, 6.361, 18.681], [1.643, 0.115, 22.464], [1.58, 4.354, 16.084], [5.144, 5.365, 22.467], [5.144, 9.244, 23.94], [8.643, 0.116, 22.466], [6.894, 3.949, 21.983], [7.764, 7.845, 17.663], [1.354, 0.943, 18.46], [1.642, 9.245, 23.937], [5.313, 4.39, 16.09], [8.765, 5.11, 20.326], [3.394, 9.199, 21.982], [10.394, 2.7, 23.567], [1.755, 6.21, 18.589], [1.644, 5.365, 22.467], [1.643, 6.804, 23.991], [6.312, 7.812, 15.436], [1.761, 2.479, 19.73], [10.356, 2.434, 17.972], [8.135, 9.751, 15.54], [7.038, 0.023, 18.271], [3.347, 4.753, 18.17], [1.716, 0.617, 16.385], [1.259, 6.837, 15.128], [6.248, 9.868, 14.828], [0.006, 4.126, 12.645], [6.951, 5.42, 18.455], [2.396, 1.9, 13.089], [6.416, 1.39, 14.994], [0.66, 5.492, 11.251], [0.423, 2.325, 13.498], [3.658, 3.69, 19.904], [5.297, 6.611, 17.348], [6.978, 3.091, 15.663], [5.194, 10.302, 20.427], [3.686, 1.929, 17.201], [2.356, 6.877, 16.765], [1.986, 10.47, 13.745], [7.7, 6.601, 12.853], [10.19, 0.316, 14.846]]}, "structure_after_r2SCAN": {"cell_angstrom": [10.5, 10.5, 29.0], "elements": "O O Si O O O O O O O Si O O O Si Si O O Si Si O O Si Si O O Si O Si Si O Si Si Si Si Si O Si Si O Si O Si O O O O O Si O O O O O O Si O O O O O O O Si O O Si O O O O O Hf O O Hf O O O O O Hf Hf Hf O Hf O O O O Hf O O O Hf O O Hf Hf O O O O O O O Hf O O O Hf Hf Hf O O O O O O O O Hf O O O Hf Hf Hf O Hf O Hf O O Hf O O O O Hf Hf Hf O O O O O O O O Zr Zr Zr O Zr O O O Zr La Zr O O O O O La", "tags": "01011101001011010000100101111100011100000000010100001111011111011111100021121221221111222221221111221121121221112112212122112112122221121122122111111111111111111111111", "positions_angstrom": [[8.918, 8.432, 8.187], [4.077, 9.38, 12.244], [9.775, 1.052, 6.953], [8.087, 10.268, 9.829], [9.974, 8.556, 10.504], [3.484, 1.276, 11.4], [4.837, 8.443, 7.785], [9.3, 2.579, 15.505], [6.283, 1.078, 8.401], [0.777, 1.049, 6.366], [7.003, 7.791, 12.134], [5.702, 6.305, 5.357], [0.709, 0.339, 10.858], [4.95, 6.494, 9.74], [7.134, 6.383, 6.229], [2.7, 8.957, 12.996], [3.78, 4.45, 5.102], [2.109, 9.531, 5.241], [1.842, 8.138, 6.083], [5.511, 2.351, 7.755], [7.058, 9.131, 12.994], [2.535, 3.349, 7.056], [4.111, 5.93, 5.752], [8.668, 3.347, 10.202], [6.579, 3.515, 7.532], [1.615, 8.59, 11.85], [0.427, 1.442, 9.759], [3.457, 5.63, 11.633], [0.261, 9.435, 11.596], [8.59, 8.739, 9.736], [4.159, 5.885, 7.376], [8.142, 3.76, 7.255], [2.794, 3.078, 8.625], [3.725, 0.279, 16.626], [2.192, 4.821, 11.038], [7.401, 4.941, 12.552], [8.94, 2.442, 6.654], [2.239, 0.499, 5.939], [9.228, 8.556, 6.596], [8.087, 7.658, 5.827], [5.133, 6.892, 8.22], [8.111, 5.044, 6.23], [3.501, 2.99, 5.791], [4.367, 2.756, 8.824], [4.866, 2.257, 6.281], [9.95, 9.792, 12.907], [2.849, 6.98, 5.434], [6.044, 4.84, 11.64], [3.508, 9.333, 8.114], [3.264, 0.193, 7.22], [6.653, 6.576, 7.771], [2.259, 8.384, 7.652], [7.472, 7.885, 10.558], [10.146, 2.7, 10.507], [2.047, 3.496, 11.987], [4.202, 10.416, 11.003], [0.204, 7.961, 6.139], [2.439, 4.404, 9.496], [7.506, 2.253, 10.365], [5.468, 7.265, 12.145], [5.772, 0.23, 10.823], [5.571, 2.404, 19.584], [8.663, 4.085, 8.766], [6.902, 0.822, 9.875], [3.57, 9.743, 9.659], [8.609, 4.32, 11.531], [4.965, 6.026, 11.275], [1.811, 1.914, 9.118], [7.553, 4.079, 13.867], [9.102, 10.183, 6.344], [2.8, 1.732, 5.008], [9.939, 0.973, 8.573], [10.75, 7.685, 23.496], [3.49, 10.084, 18.111], [10.764, 4.736, 18.261], [7.25, 2.437, 23.498], [9.283, 5.645, 16.451], [2.003, 3.73, 23.87], [3.75, 0.962, 22.108], [3.683, 2.673, 14.388], [10.748, 8.936, 21.912], [3.75, 2.436, 23.496], [10.456, 3.96, 16.325], [8.625, 7.587, 15.848], [10.477, 10.145, 18.207], [7.188, 8.977, 19.628], [9.0, 1.291, 23.922], [3.75, 6.213, 22.11], [7.251, 6.212, 22.11], [8.998, 8.98, 23.87], [9.0, 5.1, 22.397], [5.473, 4.83, 20.309], [10.751, 6.214, 22.106], [1.999, 1.289, 23.92], [10.499, 8.828, 19.836], [5.544, 7.955, 18.989], [3.034, 7.265, 19.571], [10.791, 3.424, 19.825], [3.75, 7.686, 23.497], [5.499, 1.29, 23.922], [1.885, 9.949, 20.121], [10.643, 7.94, 15.336], [10.749, 0.963, 22.11], [4.641, 9.926, 15.649], [0.272, 5.053, 14.296], [5.5, 6.54, 23.922], [3.939, 8.982, 19.782], [7.249, 8.935, 21.914], [10.749, 3.687, 21.916], [7.69, 2.61, 17.7], [7.159, 3.614, 19.694], [8.835, 1.058, 18.491], [7.251, 7.685, 23.497], [0.438, 7.264, 18.643], [8.827, 7.655, 20.049], [5.496, 3.73, 23.871], [8.996, 3.732, 23.872], [1.93, 4.796, 20.253], [7.25, 0.963, 22.11], [8.956, 2.373, 19.989], [9.002, 6.539, 23.922], [5.5, -0.151, 22.397], [8.985, 10.211, 20.248], [2.811, 7.674, 13.96], [3.75, 3.686, 21.912], [3.801, 3.495, 16.185], [9.1, 6.134, 18.666], [1.998, -0.15, 22.395], [1.896, 4.254, 16.033], [5.5, 5.1, 22.398], [5.499, 8.98, 23.87], [8.998, -0.149, 22.397], [7.249, 3.685, 21.914], [8.041, 7.659, 17.696], [1.663, 0.722, 18.409], [1.998, 8.98, 23.868], [5.622, 4.249, 16.023], [9.129, 4.862, 20.268], [3.75, 8.934, 21.913], [10.75, 2.436, 23.498], [2.088, 6.001, 18.516], [1.999, 5.1, 22.398], [1.998, 6.54, 23.922], [6.666, 7.639, 15.408], [2.098, 2.262, 19.643], [10.664, 2.206, 17.899], [8.447, 9.598, 15.559], [7.372, -0.201, 18.201], [3.68, 4.56, 18.092], [2.103, 0.547, 16.356], [1.564, 6.639, 15.089], [6.551, 9.715, 14.846], [0.083, 3.968, 12.69], [7.293, 5.181, 18.413], [2.57, 1.803, 13.084], [6.696, 1.239, 14.954], [0.75, 5.425, 11.406], [0.609, 2.184, 13.534], [3.982, 3.47, 19.836], [5.648, 6.4, 17.309], [7.266, 2.923, 15.655], [5.555, 10.062, 20.357], [4.195, 1.788, 17.052], [2.679, 6.734, 16.701], [2.194, 10.337, 13.717], [7.83, 6.508, 12.786], [10.47, 0.156, 14.89]]}, "run_times": ["melt and quench of 2 cells with the learned potential PET-MAD, 64 runs (167 atoms): 2,457 to 5,868 s each on 4 vCPUs (AMD EPYC, Intel Xeon).", "r²SCAN relaxation, 128 runs (167 atoms): 83 to 925 s each on 16 vCPUs (AMD EPYC, Intel Xeon).", "HSE06 single point, 4 runs (167 atoms): 431 to 597 s each on 16 vCPUs (AMD EPYC)."]}